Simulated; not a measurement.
{"formula": "ZnWN2", "space_group": "P6_3/mmc", "property": "point defect", "of": {"defect": "N on Zn's site"}, "method": {"name": "r²SCAN supercell at one k-point, searched from several starting structures in PBEsol, corrected for its size, and set against HSE06's band edges", "program": "VASP 6.6.1, with our DFT code for the band edges and the permittivity, and pydefect 0.10.1 for the correction"}, "notes": ["Charges from +3 to −3 were calculated, in a supercell of 96 atoms whose images lie 10.1 Å apart. There, at one mean-value k-point, away from Γ, VASP relaxed 21 defect structures with PBEsol, and then, with r²SCAN, the best at each charge that the defect held. A relaxation stops, often at its first step in the second functional, once it is predicted to gain under 4 meV more in the first or 8 meV in the second, and that gain is counted. One that runs out of steps may have up to 50 meV left. The size correction (after Kumagai and Oba) uses a static permittivity of 18 to 36 by axis."], "caution": "Some of these results are doubtful; see the notes after them.", "values": {"host_band_gap_eV": 0.96, "stable_charges": null, "transition_levels": [{"charges": "-2/-3", "above_valence_band_eV": null, "below_conduction_band_eV": null}], "formation_energy_with_fermi_level_at_valence_band_top_eV": {"-2": null, "-3": 3.96}, "formation_energy_with_fermi_level_in_mid_gap_eV": 2.52, "growth_for_these_energies": {"chemical_potentials_from_elements_at_0_K_eV": {"N": -0.78, "Zn": 0.0}, "in_equilibrium_with": ["the phases into which the crystal would decompose, in its place", "elemental Zn", "solid W₂N₃ from the Materials Project", "solid Zn₃WN₄ from the Materials Project"]}}, "structure": {"cell": {"a": 2.904, "c": 10.768}, "sites": [["Zn", "2a", 0, 0, 0], ["W", "2c", "1/3", "2/3", 0.25], ["N", "4f", "1/3", "2/3", 0.6294]], "relaxed_in": "r²SCAN", "starting_structure": "a calculated one from the Open Quantum Materials Database"}, "ground_state": {"method": "r²SCAN", "program": "our DFT code", "energy_above_hull_meV_per_atom": 35, "magnetic_order": "none"}, "notes_on_the_results": {"notes": ["Aligned by the mean electrostatic potential, HSE06's valence-band top lies 0.26 eV below r²SCAN's, and its conduction-band bottom 0.21 eV above r²SCAN's, whose gap is 0.48 eV with the supercell's settings. These values leave out spin–orbit coupling, which hardly changes the ground state's gap. Unless it is said below, a deep level stays put while those edges move, so its depth changes by that edge's shift.", "The level (−2/−3) isn't settled: at a charge of −2, its hole might trap itself in so polar a crystal, and no distortion that would trap it was calculated. Whatever that state's energy, the charges −1 and −3 cross 0.05 eV above the valence-band top and 0.91 eV below the conduction-band bottom.", "At a charge of −1, it has 1 N at 1.28 Å, where Zn had 6 N at 2.18 Å (of which 5 N are now 2.76 to 4.32 Å away), and lies 2.1 Å off the site, and one N atom has moved 0.9 Å off its site. At a charge of −3, it has 1 N at 1.37 Å, where Zn had 6 N at 2.18 Å (of which 5 N are now 2.68 to 3.91 Å away), and lies 1.8 Å off the site, and 2 Zn atoms have moved 1.3 Å towards the defect's site.", "By these energies the crystal can't form from N₂ at 1000 K and 1 bar (−1.03 eV for N), so, of the growths that its competing phases allow, the one that needs the least of that gas is taken, whether or not it is the best. These energies put the crystal 35 meV per atom above its competing phases of other formulas, so it is taken as level with them, which narrows the chemical potentials' range or fixes them.", "These further numbers aren't settled. By r²SCAN's own states, at −1, −2 and −3, (−2/−3) lies 0.43 eV inside the valence band.", "By a count of its electrons it could be a donor, but no run at a positive charge gave a state that is counted. r²SCAN's valence band lies above HSE06's, and may cover a donor level. So any level near that band may be wrong, and a positive charge may be stable. The hole at a charge of 0 may then be deep, so that charge's energy and levels aren't settled. Whether a charge more positive than −2 is stable isn't known, since that turns on an energy that this method can't give.", "These numbers aren't settled, and are only for information. The charges that came out stable are 0, −2 and −3. With the Fermi level at the valence-band top, the formation energy came out at 3.86 eV at a charge of 0, 3.87 eV at −1 and 3.87 eV or less at −2. A bound isn't a run's energy, but that of the next charge with a weakly bound carrier added.", "At a charge of −1 it has moved so far that it is really an interstitial beside a vacancy. Only the nearest neighbours are listed, so longer bonds may be left out.", "The remaining notes are on the crystal's structure and ground state.", "Another structure of this formula, one built by analogy with a form of ZnMoN₂, in space group P6_3mc, lies 24 meV per atom below the crystal.", "In r²SCAN, a gap as narrow as this crystal's is often half the real one, or less."], "on_the_method": {"known_error": "This sort of defect wasn't checked systematically, but donors' levels deeper than 0.1 eV were 0.4 eV from measured ones on average, and anion vacancies' 0.6 eV; formation energies were 0.5 eV off for Schottky and Frenkel pairs, nearly all in halides, and a like calculation of neutral oxygen vacancies was 0.8 eV off."}}, "run_times": {"this_property": ["Our DFT code, r²SCAN single point (8 atoms, 192 k-points): 8 s on 4 vCPUs (Intel Xeon Platinum 8375C).", "Our DFT code, HSE06 single point with band energies (8 atoms, 243 k-points, bands at 2 k-points): 37 s on 16 vCPUs (AMD EPYC).", "Our DFT code, HSE06 single point (8 atoms, 243 k-points): 33 s on 16 vCPUs (Intel Xeon).", "Our DFT code, r²SCAN single point with band energies (8 atoms, 300 k-points, bands at 4 k-points): 6 s on 4 vCPUs (AMD EPYC).", "Our DFT code, r²SCAN DFPT Γ-point phonons, permittivity and Born charges with their ground state (8 atoms, 243 k-points, further k-points of its own for the field's response): 15 s on 16 vCPUs (AMD EPYC).", "pydefect, finite-size charge corrections, 22 runs: 2 to 3 s each on 4 vCPUs, summing to 52 s.", "Its runs, timed or not, include those on the perfect crystal, and any on an element, but not those behind its hull of competing phases."]}}